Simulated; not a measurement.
{"material": "amorphous Si₂Ta₂O₉ on monolayer MoTe₂", "family": "amorphous insulators on monolayer channels", "design": {"channel": "MoTe2", "host": "Si", "guest": "Ta", "share": 0.5, "nitrogen": 0}, "what": "one periodic stack of amorphous Si₂Ta₂O₉ and monolayer MoTe₂, with two interfaces", "formula": "Mo12Ta22H8O103Si22Te24", "method": "A stack is periodic, with one perfect trigonal prismatic sheet of 12 formula units between the two faces of a film of the insulator. The film was melted and quenched alone by the learned potential PET-MAD, with every mass set to 25 u, and four hydrogens on each face, which extra anions balance (two H₂O in an oxide). Restraints kept it within 21 Å, the anions apart, and each hydrogen on an anion near its face. That potential, with D3's dispersion, laid the sheet on the film and set the stack's height. Then r²SCAN+rVV10 relaxed its atoms for up to about eight steps at Γ, and r²SCAN at one other k-point lined up the sheet and the film's middle by the potentials at their atoms. The insulator's edges are medians over 6 cells of the glass alone, which PET-MAD quenched and r²SCAN relaxed. They are from PBE0 with 1/ε∞ of exact exchange, in one snapshot of PET-MAD's zero-point and 300 K vibrations. The sheet is cut from the 2H crystal, as r²SCAN+rVV10 relaxes that. Its edges are the free sheet's in HSE06, each moved as spin–orbit coupling moves r²SCAN's. The code is our DFT code, but for the crystal, the spin–orbit shifts and the glass's ε∞, which are VASP's.", "check_against_measurements": {"summary": "This method failed its check, against 20 barriers for holes by photoemission on MoS₂ and WS₂ of one or more layers. A change of insulator was 1.31 eV off (root mean square), where 0.5 was allowed and predicting no change gives 1.28. The values were 1.0 eV off, and the worst, one each of TiO₂ and ZnO, 2.5 eV. Three changes of channel on silica were 0.95 eV off, against 0.57. Six conduction edges by internal photoemission were from 0.4 eV too low to 1.4 eV too high. These figures are from before hydrogen was tethered to the anions in the melt. The channel's gap, which the barrier for electrons subtracts, is unchecked, as are the density, the permittivity and the bonds.", "properties": {}}, "caveats": ["The barriers rest on the dipoles of the film's faces, which the potential and the assumed amount of hydrogen set, and the standard errors leave that out. The potential feels no long-range field, and nothing keeps a film unpolarised. So a stack's barriers are for the film's middle, between faces whose own can differ by 2 eV. An insulator that is grown on a sheet may meet it quite differently, and its screening of the sheet's gap isn't included.", "A stack has a gap if r²SCAN gives it over 0.3 eV at its one k-point. The others are averaged in, and the mean is unsound if they are the majority.", "By our own rule, a cell is partly crystallised if its cations' strongest Bragg peak is over half a perfect crystal's. Glassy ones have 0.15 to 0.4 of it, and some lie between.", "The hybrid's gaps of these glasses can miss those of real films by about 2 eV either way. Silica's is 9.9 eV against a measured 8.9 (Afanas'ev and Stesmans, 2000).", "The quick quench leaves defects in some films, such as molecules of water, or silicon with under four anions."], "against_photoemission": "This very pair wasn't compared. In the check's SiO₂ on multilayer MoTe₂, the insulator's conduction edge over the channel's valence edge is 0.28 eV below one group's measured value. This design may miss by another amount.", "this_stack": {"electron_barrier_ev": 0.684, "hole_barrier_ev": 4.701, "r2scan_gap_at_one_k_point_ev": 0.982}, "mean_of_all_stacks": {"electron_barrier_ev": 0.762, "hole_barrier_ev": 4.623, "percent_with_a_gap": 93.75}, "partly_crystallised": false, "strongest_bragg_peak_of_the_cations": 0.159, "closest_pair_across_without_hydrogen": {"atoms": "Te–O", "angstrom": 3.16}, "hydrogens_on_no_anion": 0, "quench_ps": 13.8, "structure_from_learned_potential": {"lattice_angstrom": [[12.271, 0.0, 0.0], [-6.135, 10.627, 0.0], [0.0, 0.0, 28.477]], "sites_fractional": [["Mo", 0.1676, 0.6602, 0.0699], ["Te", 0.8334, 0.3267, 0.0071], ["Te", 0.8329, 0.327, 0.1334], ["Mo", 0.3343, 0.9942, 0.0708], ["Te", 0.9998, 0.6598, 0.0072], ["Te", 0.001, 0.6597, 0.1326], ["Mo", 0.1657, 0.1597, 0.0702], ["Te", 0.8333, 0.8269, 0.0068], ["Te", 0.8325, 0.8278, 0.1327], ["Mo", 0.3333, 0.4941, 0.0694], ["Te", 0.0005, 0.162, 0.0079], ["Te", 0.9995, 0.1596, 0.1333], ["Mo", 0.5007, 0.8276, 0.0701], ["Te", 0.166, 0.4932, 0.0067], ["Te", 0.1675, 0.4933, 0.1333], ["Mo", 0.5009, 0.3274, 0.0693], ["Te", 0.1673, 0.9916, 0.0083], ["Te", 0.1654, 0.9935, 0.1335], ["Mo", 0.6663, 0.6604, 0.0697], ["Te", 0.3328, 0.3264, 0.0066], ["Te", 0.3327, 0.3266, 0.1313], ["Mo", 0.8326, 0.9942, 0.0696], ["Te", 0.5004, 0.6611, 0.0067], ["Te", 0.4995, 0.6597, 0.133], ["Mo", 0.6666, 0.1604, 0.0701], ["Te", 0.3342, 0.8278, 0.0071], ["Te", 0.3335, 0.8268, 0.1333], ["Mo", 0.8328, 0.4934, 0.07], ["Te", 0.5001, 0.1596, 0.0069], ["Te", 0.5007, 0.1619, 0.1333], ["Mo", 0.9988, 0.8261, 0.0703], ["Te", 0.6672, 0.4941, 0.0064], ["Te", 0.6661, 0.494, 0.1329], ["Mo", 0.0, 0.3272, 0.0706], ["Te", 0.6663, 0.994, 0.0064], ["Te", 0.6675, 0.9944, 0.1332], ["O", 0.5628, 0.6461, 0.3751], ["O", 0.5053, 0.5945, 0.6811], ["Ta", 0.4122, 0.6811, 0.3608], ["O", 0.5042, 0.1796, 0.6389], ["O", 0.337, 0.5365, 0.8329], ["O", 0.8491, 0.9871, 0.5197], ["Si", 0.1623, 0.3278, 0.7101], ["O", 0.0312, 0.0626, 0.3244], ["O", 0.1335, 0.1146, 0.9103], ["Ta", 0.0627, 0.531, 0.6942], ["O", 0.6023, 0.9154, 0.5256], ["Si", 0.1467, 0.71, 0.3511], ["O", 0.5489, 0.0925, 0.7919], ["O", 0.6631, 0.0621, 0.379], ["O", 0.1855, 0.8874, 0.5691], ["O", 0.2238, 0.0943, 0.374], ["Si", 0.5471, 0.3739, 0.8301], ["O", 0.5748, 0.2703, 0.8549], ["O", 0.2311, 0.8637, 0.3605], ["O", 0.183, 0.6963, 0.7131], ["O", 0.6399, 0.5692, 0.4553], ["O", 0.8912, 0.4079, 0.4684], ["O", 0.4214, 0.3849, 0.4119], ["O", 0.3958, 0.735, 0.669], ["O", 0.4043, 0.6878, 0.5154], ["O", 0.0373, 0.6806, 0.3116], ["O", 0.6589, 0.6604, 0.2485], ["O", 0.5865, 0.7207, 0.8559], ["O", 0.9449, 0.8665, 0.5949], ["O", 0.0413, 0.6416, 0.3934], ["O", 0.7566, 0.3187, 0.7946], ["O", 0.921, 0.7861, 0.3943], ["Ta", 0.1223, 0.9971, 0.5892], ["O", 0.7881, 0.9844, 0.3288], ["O", 0.7058, 0.152, 0.864], ["O", 0.7197, 0.8584, 0.5921], ["O", 0.4, 0.9021, 0.7326], ["Ta", 0.9007, 0.6448, 0.3615], ["Ta", 0.4635, 0.7223, 0.8121], ["O", 0.566, 0.887, 0.7841], ["O", 0.8671, 0.8863, 0.2653], ["O", 0.0824, 0.3981, 0.7215], ["Si", 0.0221, 0.0377, 0.6873], ["O", 0.3586, 0.6746, 0.7571], ["O", 0.4034, 0.4024, 0.2383], ["Ta", 0.5806, 0.0658, 0.5385], ["O", 0.5508, 0.4562, 0.3239], ["O", 0.449, 0.7798, 0.4201], ["Si", 0.5402, 0.988, 0.7547], ["Ta", 0.024, 0.4002, 0.5025], ["O", 0.6445, 0.0553, 0.2847], ["O", 0.8894, 0.9814, 0.6597], ["O", 0.5676, 0.6274, 0.778], ["O", 0.7514, 0.4318, 0.5948], ["O", 0.4592, 0.0781, 0.387], ["O", 0.0925, 0.9645, 0.5108], ["O", 0.8087, 0.2727, 0.6324], ["O", 0.7269, 0.2044, 0.5143], ["O", 0.3774, 0.546, 0.5848], ["O", 0.8199, 0.6781, 0.3111], ["Ta", 0.579, 0.512, 0.3936], ["Ta", 0.0117, 0.0857, 0.8647], ["O", 0.1851, 0.5404, 0.6482], ["O", 0.0211, 0.959, 0.8337], ["O", 0.6667, 0.2475, 0.4312], ["O", 0.2641, 0.2431, 0.3024], ["O", 0.7346, 0.571, 0.7266], ["O", 0.8763, 0.0339, 0.9078], ["Si", 0.6555, 0.9838, 0.3313], ["Ta", 0.0269, 0.1113, 0.5044], ["O", 0.069, 0.1828, 0.6996], ["Ta", 0.2578, 0.3796, 0.4326], ["O", 0.3234, 0.1618, 0.2258], ["O", 0.5841, 0.3801, 0.7761], ["O", 0.2438, 0.3388, 0.758], ["O", 0.414, 0.5973, 0.3], ["O", 0.6628, 0.7544, 0.5063], ["O", 0.6295, 0.0621, 0.7091], ["O", 0.1548, 0.24, 0.2193], ["O", 0.957, 0.516, 0.644], ["Si", 0.3356, 0.7558, 0.7165], ["Ta", 0.2405, 0.9138, 0.5048], ["O", 0.9695, 0.0074, 0.4437], ["O", 0.9258, 0.5052, 0.7371], ["Si", 0.657, 0.436, 0.5564], ["Si", 0.7089, 0.6541, 0.4998], ["O", 0.7464, 0.5153, 0.3833], ["Si", 0.8293, 0.8601, 0.6243], ["O", 0.8607, 0.7328, 0.4902], ["Ta", 0.3514, 0.5652, 0.6476], ["Si", 0.5876, 0.1022, 0.414], ["Ta", 0.5098, 0.5326, 0.2782], ["O", 0.1233, 0.4134, 0.4496], ["O", 0.6155, 0.0585, 0.6028], ["O", 0.3362, 0.0562, 0.4671], ["O", 0.0811, 0.1195, 0.5673], ["O", 0.1377, 0.8748, 0.4411], ["O", 0.3961, 0.3274, 0.8372], ["O", 0.5171, 0.3588, 0.5798], ["O", 0.2557, 0.6744, 0.344], ["Ta", 0.9799, 0.8665, 0.4537], ["O", 0.3843, 0.7788, 0.8541], ["Ta", 0.7474, 0.423, 0.7453], ["Ta", 0.2865, 0.0021, 0.4007], ["O", 0.8873, 0.703, 0.2237], ["Ta", 0.6611, 0.6675, 0.7116], ["O", 0.1727, 0.223, 0.4723], ["O", 0.0026, 0.9648, 0.7375], ["O", 0.2618, 0.7855, 0.473], ["O", 0.5026, 0.1612, 0.5488], ["Si", 0.9036, 0.0163, 0.2937], ["O", 0.7469, 0.8323, 0.7404], ["Si", 0.8687, 0.4105, 0.6056], ["O", 0.7973, 0.7457, 0.8188], ["Ta", 0.8797, 0.9058, 0.7853], ["O", 0.2712, 0.3966, 0.6716], ["O", 0.6845, 0.5771, 0.5481], ["Ta", 0.2752, 0.3706, 0.8206], ["O", 0.975, 0.2335, 0.5114], ["O", 0.1216, 0.0205, 0.6559], ["O", 0.2985, 0.1356, 0.5898], ["O", 0.5446, 0.0155, 0.4617], ["Si", 0.2743, 0.2569, 0.2453], ["O", 0.686, 0.3129, 0.6974], ["O", 0.8737, 0.0395, 0.8136], ["Si", 0.6485, 0.6496, 0.8274], ["O", 0.7586, 0.7353, 0.657], ["Ta", 0.6453, 0.1653, 0.6564], ["Si", 0.4473, 0.209, 0.5908], ["O", 0.6225, 0.5177, 0.851], ["O", 0.9448, 0.4161, 0.5602], ["Si", 0.1655, 0.1706, 0.3442], ["O", 0.346, 0.4598, 0.4926], ["O", 0.179, 0.5054, 0.5358], ["O", 0.9229, 0.1238, 0.2564], ["Si", 0.3243, 0.5415, 0.5308], ["O", 0.1649, 0.2699, 0.3801], ["Si", 0.6471, 0.2081, 0.8262], ["O", 0.679, 0.3878, 0.5058], ["O", 0.3225, 0.5319, 0.396], ["O", 0.114, 0.2615, 0.8449], ["Si", 0.7135, 0.882, 0.5364], ["O", 0.4004, 0.9296, 0.5315], ["Si", 0.7429, 0.3176, 0.4787], ["Si", 0.8103, 0.7371, 0.2622], ["O", 0.5359, 0.8435, 0.3336], ["Ta", 0.4331, 0.825, 0.48], ["H", 0.3899, 0.1618, 0.2436], ["H", 0.7245, 0.1078, 0.2696], ["H", 0.0093, 0.1725, 0.2423], ["H", 0.9505, 0.6909, 0.2394], ["H", 0.4033, 0.864, 0.8589], ["H", 0.1698, 0.0776, 0.9304], ["H", 0.7895, 0.9972, 0.8985], ["H", 0.7615, 0.1276, 0.8495]]}, "structure_after_r2scan": {"lattice_angstrom": [[12.271, 0.0, 0.0], [-6.135, 10.627, 0.0], [0.0, 0.0, 28.477]], "sites_fractional": [["Mo", 0.1622, 0.6356, 0.0668], ["Te", 0.8287, 0.3024, 0.0044], ["Te", 0.827, 0.3022, 0.1308], ["Mo", 0.33, 0.9695, 0.0678], ["Te", 0.9942, 0.6348, 0.0041], ["Te", 0.9957, 0.6346, 0.1301], ["Mo", 0.1607, 0.1358, 0.0679], ["Te", 0.828, 0.8028, 0.0038], ["Te", 0.8264, 0.8036, 0.1295], ["Mo", 0.3275, 0.4704, 0.0667], ["Te", 0.9964, 0.1399, 0.0058], ["Te", 0.9934, 0.1349, 0.1313], ["Mo", 0.4956, 0.8026, 0.0669], ["Te", 0.1603, 0.4686, 0.0037], ["Te", 0.1629, 0.4704, 0.1312], ["Mo", 0.4959, 0.3027, 0.0666], ["Te", 0.1619, 0.9676, 0.0065], ["Te", 0.1601, 0.9675, 0.131], ["Mo", 0.6606, 0.6352, 0.0667], ["Te", 0.3275, 0.3022, 0.0041], ["Te", 0.3287, 0.3039, 0.1288], ["Mo", 0.8274, 0.9703, 0.0666], ["Te", 0.4947, 0.6359, 0.0034], ["Te", 0.4945, 0.6354, 0.1301], ["Mo", 0.661, 0.1354, 0.0671], ["Te", 0.3292, 0.803, 0.004], ["Te", 0.3289, 0.8019, 0.1304], ["Mo", 0.8275, 0.4688, 0.0672], ["Te", 0.495, 0.1356, 0.0038], ["Te", 0.4957, 0.137, 0.1306], ["Mo", 0.993, 0.8002, 0.0675], ["Te", 0.6619, 0.4691, 0.0035], ["Te", 0.661, 0.4695, 0.1304], ["Mo", 0.9956, 0.3043, 0.0684], ["Te", 0.6609, 0.9694, 0.0035], ["Te", 0.6617, 0.9693, 0.1304], ["O", 0.5688, 0.6539, 0.378], ["O", 0.5085, 0.6143, 0.6807], ["Ta", 0.42, 0.6873, 0.36], ["O", 0.5075, 0.1877, 0.6377], ["O", 0.3286, 0.5393, 0.8311], ["O", 0.8544, 0.9982, 0.5215], ["Si", 0.1552, 0.3365, 0.7113], ["O", 0.0362, 0.0675, 0.3264], ["O", 0.1276, 0.0928, 0.9109], ["Ta", 0.0577, 0.5406, 0.6941], ["O", 0.6083, 0.9234, 0.5253], ["Si", 0.1538, 0.7164, 0.3526], ["O", 0.5501, 0.1027, 0.7914], ["O", 0.6685, 0.0689, 0.38], ["O", 0.1821, 0.886, 0.5686], ["O", 0.2266, 0.0998, 0.3763], ["Si", 0.5399, 0.3806, 0.8282], ["O", 0.5687, 0.2792, 0.8538], ["O", 0.2373, 0.8701, 0.3628], ["O", 0.1771, 0.7066, 0.7127], ["O", 0.6477, 0.5755, 0.4557], ["O", 0.8956, 0.4165, 0.4677], ["O", 0.4278, 0.3932, 0.413], ["O", 0.3904, 0.7467, 0.6693], ["O", 0.4138, 0.6967, 0.5173], ["O", 0.0463, 0.6893, 0.313], ["O", 0.6682, 0.6647, 0.2483], ["O", 0.5775, 0.7259, 0.8566], ["O", 0.9456, 0.8697, 0.5941], ["O", 0.048, 0.6473, 0.3946], ["O", 0.7531, 0.3294, 0.7953], ["O", 0.9297, 0.7946, 0.395], ["Ta", 0.1229, 0.0003, 0.5886], ["O", 0.7937, 0.9882, 0.3306], ["O", 0.6988, 0.1647, 0.8669], ["O", 0.7194, 0.8594, 0.5916], ["O", 0.3949, 0.9118, 0.7336], ["Ta", 0.9076, 0.652, 0.3621], ["Ta", 0.4568, 0.7278, 0.812], ["O", 0.5618, 0.8923, 0.7827], ["O", 0.8738, 0.892, 0.2668], ["O", 0.0718, 0.404, 0.7207], ["Si", 0.0227, 0.0497, 0.6852], ["O", 0.3491, 0.6813, 0.7571], ["O", 0.407, 0.4031, 0.2388], ["Ta", 0.5868, 0.0736, 0.5383], ["O", 0.5576, 0.4669, 0.3245], ["O", 0.4555, 0.7837, 0.4211], ["Si", 0.5364, 0.9949, 0.7553], ["Ta", 0.0294, 0.4101, 0.5018], ["O", 0.6523, 0.0632, 0.2862], ["O", 0.8896, 0.988, 0.6575], ["O", 0.5625, 0.6417, 0.7777], ["O", 0.7482, 0.4303, 0.5942], ["O", 0.4639, 0.0868, 0.3878], ["O", 0.0967, 0.9739, 0.5113], ["O", 0.8131, 0.2801, 0.634], ["O", 0.7322, 0.2123, 0.5137], ["O", 0.3721, 0.549, 0.5864], ["O", 0.8277, 0.6854, 0.3119], ["Ta", 0.5857, 0.5189, 0.3936], ["Ta", 0.0081, 0.0833, 0.869], ["O", 0.1827, 0.5492, 0.6493], ["O", 0.0184, 0.9641, 0.8321], ["O", 0.6712, 0.255, 0.4309], ["O", 0.2716, 0.2477, 0.304], ["O", 0.7325, 0.5817, 0.7297], ["O", 0.8661, 0.024, 0.9078], ["Si", 0.6636, 0.9914, 0.3323], ["Ta", 0.0331, 0.1196, 0.5047], ["O", 0.0691, 0.1971, 0.6921], ["Ta", 0.2644, 0.3877, 0.4328], ["O", 0.3158, 0.1582, 0.2265], ["O", 0.5765, 0.3841, 0.7741], ["O", 0.2152, 0.3299, 0.7621], ["O", 0.4245, 0.6037, 0.3011], ["O", 0.6722, 0.7641, 0.505], ["O", 0.6256, 0.0673, 0.7089], ["O", 0.1539, 0.2464, 0.2237], ["O", 0.955, 0.5249, 0.6429], ["Si", 0.3295, 0.7656, 0.7171], ["Ta", 0.2468, 0.9181, 0.506], ["O", 0.973, 0.0139, 0.4449], ["O", 0.9216, 0.5153, 0.7368], ["Si", 0.6579, 0.4413, 0.5555], ["Si", 0.7166, 0.662, 0.4998], ["O", 0.7536, 0.5223, 0.3843], ["Si", 0.8303, 0.8636, 0.6238], ["O", 0.8691, 0.7403, 0.4914], ["Ta", 0.3502, 0.5779, 0.649], ["Si", 0.5918, 0.1091, 0.4142], ["Ta", 0.5165, 0.5364, 0.2761], ["O", 0.127, 0.4184, 0.4495], ["O", 0.6212, 0.0685, 0.6025], ["O", 0.3395, 0.0625, 0.4689], ["O", 0.0858, 0.126, 0.568], ["O", 0.1435, 0.8787, 0.4431], ["O", 0.3892, 0.333, 0.835], ["O", 0.5165, 0.3643, 0.5779], ["O", 0.2638, 0.6822, 0.345], ["Ta", 0.9861, 0.874, 0.4543], ["O", 0.3802, 0.7837, 0.8538], ["Ta", 0.7428, 0.43, 0.7457], ["Ta", 0.2912, 0.009, 0.4022], ["O", 0.8981, 0.7108, 0.2243], ["Ta", 0.6625, 0.6798, 0.7121], ["O", 0.179, 0.2303, 0.473], ["O", 0.0045, 0.9861, 0.7367], ["O", 0.2686, 0.7899, 0.4739], ["O", 0.5104, 0.1707, 0.5476], ["Si", 0.9094, 0.0219, 0.2948], ["O", 0.7478, 0.8436, 0.739], ["Si", 0.8692, 0.4149, 0.6054], ["O", 0.7909, 0.7581, 0.8191], ["Ta", 0.8814, 0.9193, 0.7851], ["O", 0.2764, 0.4168, 0.6786], ["O", 0.6896, 0.5843, 0.5482], ["Ta", 0.2628, 0.3716, 0.8236], ["O", 0.9844, 0.2446, 0.5122], ["O", 0.1215, 0.0271, 0.6551], ["O", 0.3019, 0.1352, 0.5878], ["O", 0.5477, 0.0225, 0.4621], ["Si", 0.2754, 0.2592, 0.2461], ["O", 0.6848, 0.3215, 0.6969], ["O", 0.8735, 0.0485, 0.8135], ["Si", 0.6432, 0.6598, 0.8271], ["O", 0.7626, 0.7405, 0.6573], ["Ta", 0.6474, 0.1738, 0.6569], ["Si", 0.4506, 0.2147, 0.5893], ["O", 0.6168, 0.5254, 0.8482], ["O", 0.946, 0.421, 0.5601], ["Si", 0.1709, 0.1766, 0.3449], ["O", 0.3471, 0.4662, 0.4941], ["O", 0.1828, 0.521, 0.5347], ["O", 0.9279, 0.1307, 0.2588], ["Si", 0.3267, 0.5503, 0.5318], ["O", 0.1714, 0.2769, 0.381], ["Si", 0.6433, 0.2171, 0.827], ["O", 0.6831, 0.3956, 0.5049], ["O", 0.3284, 0.5396, 0.397], ["O", 0.1108, 0.2625, 0.8542], ["Si", 0.7189, 0.8893, 0.5362], ["O", 0.4059, 0.9369, 0.5323], ["Si", 0.7477, 0.3257, 0.4782], ["Si", 0.8194, 0.7433, 0.262], ["O", 0.5419, 0.8513, 0.3352], ["Ta", 0.44, 0.8308, 0.4802], ["H", 0.3825, 0.154, 0.2426], ["H", 0.729, 0.1097, 0.2684], ["H", 0.0148, 0.18, 0.2438], ["H", 0.9653, 0.703, 0.2388], ["H", 0.3744, 0.8015, 0.8863], ["H", 0.1542, 0.0455, 0.9309], ["H", 0.7811, 0.9542, 0.9055], ["H", 0.7443, 0.1239, 0.8567]]}, "definitions": "The barrier for holes is the channel's valence edge less the insulator's, and that for electrons is the insulator's conduction edge less the channel's. By our own rule, the glass's valence edge passes over one filled level for every 20 anions, which in oxides usually puts it 0.2 to 0.7 eV under the highest, and with nitrogen can put it further. Its conduction edge passes over up to as many empty levels that are spread over fewer than ten atoms.", "run_times": ["r²SCAN and HSE06 on the channel in our DFT code, 2 runs (3 to 12 atoms): 17 to 235 s each on 16 vCPUs (AMD EPYC, Intel Xeon).", "melt, quench and vibrations of the glass with PET-MAD, 6 runs (104 atoms): 1,718 to 2,191 s each on 4 vCPUs (AMD EPYC).", "r²SCAN relaxation of the glass in our DFT code, 6 runs (104 atoms): 182 to 539 s each on 16 vCPUs (AMD EPYC, Intel Xeon).", "levels of the glass in our DFT code, once with HSE06 and twice with dielectric-dependent PBE0, 6 runs (104 atoms): 229 to 577 s each on 16 vCPUs (AMD EPYC, Intel Xeon).", "melt and quench of the film with PET-MAD, 16 runs (155 atoms): 921 to 2,681 s each on 4 vCPUs (AMD EPYC, Intel Xeon).", "relaxation of the sheet on the film with PET-MAD and D3, 16 runs (191 atoms): 321 to 770 s each on 4 vCPUs (AMD EPYC, Intel Xeon).", "r²SCAN+rVV10 relaxation of the stack in our DFT code, 16 runs (191 atoms): 99 to 500 s each on 16 vCPUs (AMD EPYC, Intel Xeon)."]}